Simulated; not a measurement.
{"formula": "Ag2Au4Zn", "space_group": "Cmmm", "property": "optical response and colour of a metal", "method": {"name": "r²SCAN", "program": "our DFT code", "known_error": "In our tests on 21 metals, its reflectance near 633 nm missed the measured one by 4 percentage points in the median, but by 19 to 28 in copper, TiN and AuAl₂, and in an earlier test by 38 in VN."}, "notes": ["The spectrum is that of independent particles, without local fields or spin–orbit coupling. The free electrons' damping isn't calculated, but taken as 0.1 eV. The transitions between bands are smeared by 0.1 eV, and their lifetimes, which would smooth peaks and dips, are left out.", "A reflectance is a flat surface's at normal incidence, and the colour is that of its mirror reflection in daylight. They and ε are means over polarisations. The film is free-standing and has that mean ε, and the sunlight is AM1.5G. The sphere is far smaller than the wavelength, and a value for a range is a mean over photon energy.", "r²SCAN puts the filled d bands of Ag and Au too high, so any transitions from them begin too low, in a true metal by some tenths of an eV.", "The lowest plasmon is taken as the first energy at which ε₁ rises through zero with an ε₂ under 2, or under 5 if that zero is sharp."], "structure": {"cell": {"a": 2.898, "b": 28.995, "c": 2.868}, "sites": [["Ag", "4i", 0, 0.2087, 0], ["Au", "4i", 0, 0.0621, 0], ["Au", "4j", 0, 0.3625, 0.5], ["Zn", "2c", 0.5, 0, 0.5]], "relaxed_in": "r²SCAN", "starting_structure": "a calculated one from the Alexandria database"}, "values": {"unscreened_plasma_energy_of_free_electrons_eV": 7.75, "least_unscreened_plasma_energy_over_polarisations_eV": 6.75, "polarisation_of_plasmon_and_onset": "along c", "lowest_plasmon_eV": null, "interband_onset_eV": null, "reflectance_percent": {"450 nm": 57, "550 nm": 81, "633 nm": 89, "650 nm": 90}, "permittivity_at_633_nm": {"ε1": -18, "ε2": 4.9}, "interband_ε2": {"0.5 eV": 69, "0.75 eV": 44, "1 eV": 26, "1.25 eV": 16, "1.5 eV": 13, "2 eV": 3.9, "3 eV": 5.5, "5 eV": 4.2}, "plasmonic_quality_−ε1/ε2_at_633_nm": 3.7, "colour_CIELAB": {"L*": 92, "a*": -1, "b*": 19, "C*": 19}, "sunlight_absorbed_by_an_opaque_piece_percent": 18, "daylight_through_a_10_nm_film_percent": 47, "width_of_hyperbolic_range_eV": 0.0, "absorption_of_a_small_sphere_in_water_um2_per_um3": {"400 to 700 nm": 32, "700 to 1350 nm": 1.5}, "mean_interband_ε2_from_800_to_2500_nm": 30}, "ground_state": {"method": "r²SCAN", "program": "our DFT code", "energy_above_hull_meV_per_atom": 60, "magnetic_order": "none"}, "repeats": [{"of": "a metal's optical spectrum", "report": ["Where the record gives no value, any figure that this repeat has for it isn't a value either.", "Optical spectrum by independent particles, in VASP with r²SCAN, on the structure that r²SCAN relaxed in our DFT code, without local fields or spin–orbit coupling. It takes from our DFT code what the highest bands add to ε₁. The free electrons' damping isn't calculated, but taken as 0.1 eV. VASP smears the transitions by 0.21 eV, against 0.1 in our DFT code, so more of the lowest ones' absorption can show at 0.5 eV. VASP's usual k-meshes left some of the spectrum's values unsettled, so they are all from a denser run.", "The free electrons' plasma energy is 7.38 eV (8.0 along a, 6.6 along b and 7.5 along c). The plasmon is given for light polarised along a, where the crystal conducts best. That polarisation's ε₁ first rises through zero at 5.66 eV, but with an ε₂ of 4.0 that is too damped to count as a plasmon. With such a loss a zero counts only if its width is under a fifth of its energy, and this one's width is more than that energy. That polarisation has no plasmon up to 23 eV.", "The transitions between bands give a mean ε₂ of 92 at 0.5 eV, 25 at 1 eV, 4.4 at 2 eV, 5.2 at 3 eV and 4.3 at 5 eV. Up to 8 eV, it has a peak of 6.2 at 3.7 eV. For light polarised along a, their ε₂ is already over 1 at 0.3 eV, the lowest energy that is looked at, so no onset is given.", "At 633 nm (1.96 eV) the mean ε is −19 + 5.3i, so that −ε₁/ε₂ is 3.5, and a flat surface reflects 89%, as a mean over polarisations. By axis it reflects 92% along a, 89% along b and 87% along c, a contrast of 5 points.", "It reflects 60% at 450 nm, 83% at 550 nm and 90% at 650 nm. In daylight that is a lightness L* of 93, with a* = −2 (red is positive and green negative) and b* = 17 (yellow is positive and blue negative), for a chroma of 17.", "An opaque piece absorbs 17% of sunlight (AM1.5G), and a free film 10 nm thick, with its ε averaged over directions, would pass 46% of daylight.", "A sphere of it in water, far smaller than the wavelength, has a cross-section for absorption, in μm² for each μm³, of 31 from 400 to 700 nm and 1.4 from 700 to 1350 nm, as means over photon energy. It has no strong, clear peak between 0.5 and 5 eV, but rises to 89 by 5 eV. The sphere's plasmon needs ε₁ near −3.5 and a small ε₂.", "From 800 to 2500 nm the transitions between bands give a mean ε₂ of 33. Within that range their ε₂ is 92 at 0.5 eV, 46 at 0.75 eV, 25 at 1 eV, 19 at 1.25 eV and 13 at 1.5 eV.", "From 6.00 eV to 7.16 eV, ε₁ is negative for one polarisation and positive for another, and that is the widest of several such stretches. But to count as hyperbolic it has to be larger in size than ε₂ in both, and no such range is 0.05 eV wide. Within that stretch it comes nearest at 6.78 eV, where ε is −0.23 + 3.6i along a, 0.34 + 3.5i along b and 0.24 + 3.5i along c.", "These values are from the mean of the spectra on several k-meshes, whose plasma energies are 7.3, 7.4 and 7.4 eV. The scatter of the plasma energy between VASP's k-meshes moves the following too much for them to count, so they are set aside: least plasma energy over polarisations, 6.61 eV."]}], "notes_on_the_results": {"notes": ["The free electrons' plasma energy is 7.75 eV (8.2 along a, 6.8 along b and 8.2 along c). The plasmon is given for light polarised along c, where the crystal conducts best. That polarisation's ε₁ first rises through zero at 5.84 eV, but with an ε₂ of 3.6 that is too damped to count as a plasmon. With such a loss a zero counts only if its width is under a fifth of its energy, and this one's width is 4.54 eV. That polarisation has no plasmon up to 24 eV.", "Up to 8 eV, the mean ε₂ of the transitions between bands has a local peak of 6.4 at 3.7 eV. For light polarised along c, the ε₂ of the transitions between bands is already over 1 at 0.3 eV, the lowest energy that is looked at, so no onset is given.", "At 633 nm, depending on the polarisation, it reflects 91% along a, 89% along b and 88% along c, a contrast of 4 points by the unrounded values.", "Between 0.5 and 5 eV, a small sphere of it in water absorbs with its most prominent peak at 2.77 eV, where its cross-section for each volume is 66 μm² per μm³ and ε is −3.7 + 3.2i for the polarisation that absorbs most. By 5 eV that cross-section has risen further, to 90. The sphere's plasmon needs ε₁ near −3.5 and a small ε₂.", "From 6.36 eV to 7.08 eV, ε₁ is negative for one polarisation and positive for another, and that is the widest of several such stretches. But to count as hyperbolic it has to be larger in size than ε₂ in both, and no such range is 0.05 eV wide. Within that stretch it comes nearest at 6.56 eV, where ε is −0.21 + 3.8i along a, 0.32 + 3.6i along b and 0.18 + 3.6i along c."]}, "run_times": {"this_property": ["Our DFT code, r²SCAN single point with independent-particle optics (7 atoms, 484 k-points, 103 bands, k·p interpolation between the k-points): 83 s on 4 vCPUs (AMD EPYC)."]}}